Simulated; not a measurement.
{"formula": "C12H13ClO4", "space_group": "P-1", "property": "spin–orbit splittings at the band edges", "method": {"name": "r²SCAN with spin–orbit coupling", "program": "dft", "known_error": "In our tests on 11 semiconductors with no atom heavier than tellurium, r²SCAN's split-off energies were typically 5% under the measured ones (in Carrier and Wei, arXiv:cond-mat/0403409), while its gaps are usually too narrow, and its spin splittings have had only one test against measurement (Sakano et al., arXiv:1205.3005)."}, "notes": ["The bands, and so the gap, were made self-consistent with spin–orbit coupling, with no atom moved.", "The crystal has an inversion, which with time reversal keeps every level twofold, so no band's spins are split.", "Coordinates of k are in the reciprocal axes of the conventional cell.", "The remaining notes are on the crystal's structure and ground state.", "In a crystal of molecules, the gap in r²SCAN+rVV10 was typically 35 to 45% narrower than by G₀W₀ in our tests."], "structure": {"cell": {"a": 7.96, "b": 8.007, "c": 9.611, "alpha": 88.26, "beta": 83.85, "gamma": 67.91}, "sites": [["C", "2i", 0.0157, 0.3464, 0.3403], ["C", "2i", 0.0181, 0.7983, 0.5823], ["C", "2i", 0.0649, 0.6641, 0.2482], ["C", "2i", 0.0958, 0.3612, 0.7761], ["C", "2i", 0.1142, 0.522, 0.7348], ["C", "2i", 0.1757, 0.3769, 0.3612], ["C", "2i", 0.2019, 0.5322, 0.3143], ["C", "2i", 0.2423, 0.2211, 0.8425], ["C", "2i", 0.2424, 0.8472, 0.216], ["C", "2i", 0.2418, 0.6837, 0.8617], ["C", "2i", 0.3441, 0.0605, 0.7875], ["C", "2i", 0.4532, 0.2781, 0.4671], ["H", "2i", 0.0861, 0.1282, 0.4872], ["H", "2i", 0.1628, 0.6659, 0.9569], ["H", "2i", 0.1743, 0.8153, 0.8162], ["H", "2i", 0.2255, 0.9751, 0.1653], ["H", "2i", 0.2581, 0.856, 0.3267], ["H", "2i", 0.3246, 0.5527, 0.3314], ["H", "2i", 0.3179, 0.0262, 0.6859], ["H", "2i", 0.3617, 0.74, 0.1644], ["H", "2i", 0.3776, 0.6691, 0.8853], ["H", "2i", 0.4098, 0.3951, 0.5371], ["H", "2i", 0.4491, 0.9616, 0.842], ["H", "2i", 0.4683, 0.8426, 0.4786], ["H", "2i", 0.4629, 0.704, 0.6247], ["O", "2i", 0.0786, 0.8179, 0.2005], ["O", "2i", 0.1517, 0.8391, 0.5848], ["O", "2i", 0.2697, 0.5409, 0.7636], ["O", "2i", 0.2989, 0.2464, 0.4291], ["Cl", "2i", 0.2779, 0.278, 0.0099]], "relaxed_in": "r²SCAN+rVV10", "starting_structure": "a measured one from the Crystallography Open Database"}, "values": {"r²SCAN_gap_without_the_coupling_eV": 3.04, "r²SCAN_gap_with_the_coupling_eV": 3.04, "valence_top_at": "zone-boundary point k = (0.5, 0.5, 0.5)", "conduction_bottom_at": "zone-boundary point k = (0, 0.5, −0.5)", "valence_spin_splitting_meV": 0, "valence_spin_splitting_coefficient_α_eV_Å": 0, "conduction_spin_splitting_meV": 0, "conduction_spin_splitting_coefficient_α_eV_Å": 0}, "ground_state": {"method": "r²SCAN+rVV10", "program": "dft", "energy_above_hull_meV_per_atom": 295, "magnetic_order": "none"}, "notes_on_the_results": {"notes": ["Without the coupling, neither edge is a threefold level that lies clear of the other bands, so no split-off energy is given.", "The remaining notes are on the crystal's structure and ground state.", "Its volume ends 6% smaller than in the measured structure from which it began. The calculation leaves out thermal and zero-point expansion."]}, "run_times": {"this_property": ["r²SCAN single point, 2 runs (60 atoms): 16 s (3×3×3 k-mesh) and 23 s (80 k-points) on 16 vCPUs (Intel Xeon).", "r²SCAN single point with band energies, 2 runs (60 atoms, 3×3×3 k-mesh): 13 s (bands at 45 k-points) and 30 s (bands at 107 k-points) on 16 vCPUs.", "r²SCAN+SOC single point with band energies (60 atoms, 3×3×3 k-mesh, with a search for the band edges over many further k-points): 42 s on 16 vCPUs (AMD EPYC).", "Together these used 33 vCPU-minutes."]}}